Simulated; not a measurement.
{"formula": "Li2GeO3", "space_group": "Cmc2_1", "property": "point defect", "of": {"defect": "interstitial H"}, "method": {"name": "HSE06 supercell at one k-point, with the atoms held where r²SCAN left them after a search in PBEsol, and corrected for its size", "program": "VASP 6.6.1, with our DFT code for the band gap and the permittivities, and pydefect 0.10.1 for the correction"}, "notes": ["Charges from +1 to −1 were calculated, in a supercell of 72 atoms whose images lie 9.6 Å apart. There, at one mean-value k-point, away from Γ, VASP relaxed twelve defect structures with PBEsol, and then, with r²SCAN, the best at each charge that the defect held. A relaxation stops, often at its first step in the second functional, once it is predicted to gain under 4 meV more in the first or 8 meV in the second, and that gain is counted. One that runs out of steps may have up to 50 meV left. The size correction (after Kumagai and Oba) uses a static permittivity of 5.8 to 7.5 by axis.", "Only its likeliest places were calculated, so a lower one may have been missed. Only the nearest neighbours are listed, so longer bonds may be left out.", "The remaining notes are on the crystal's structure and ground state.", "The gap in r²SCAN is typically 20 to 30% too narrow, by our tests."], "caution": "Some of these results are doubtful; see the notes after them.", "structure": {"cell": {"a": 9.583, "b": 5.449, "c": 4.852}, "sites": [["Li", "8b", 0.1755, 0.158, 0], ["Ge", "4a", 0, 0.3209, 0.4912], ["O", "4a", 0, 0.3655, 0.8621], ["O", "8b", 0.1532, 0.1813, 0.3974]], "relaxed_in": "r²SCAN", "starting_structure": "a measured one from the Crystallography Open Database"}, "values": {"host_band_gap_eV": 5.67, "stable_charges": null, "transition_levels": [{"charges": "+1/-1", "above_valence_band_eV": null, "below_conduction_band_eV": null}]}, "ground_state": {"method": "r²SCAN", "program": "our DFT code", "energy_above_hull_meV_per_atom": 5, "magnetic_order": "none"}, "notes_on_the_results": {"notes": ["VASP then ran HSE06 on three of the defect's structures and on the perfect cell, with the atoms held. Those are the states that were stable in r²SCAN or might become so, and the hybrid hasn't tested any other charge. The valence-band top is the perfect cell's highest level, moved by r²SCAN's step from its k-point to the true top, and the gap of 5.7 eV is HSE06's by our DFT code.", "As the Fermi level rises through the gap, the defect's charge seems to go from +1 to −1. (+1/−1) isn't settled: at a charge of 0, the study in r²SCAN, with self-interaction taken out, traps its electron, and the hybrid binds it less than that study does, and by under 0.6 eV if at all, on a structure from that study. Whatever that state's energy, the charges +1 and −1 cross 4.48 eV above the valence-band top and 1.19 eV below the conduction-band bottom, so the donor level is at least that deep. The charge of −1 may not be stable at all, since the state at a charge of 0 may lie lower.", "Counting from the valence-band top, the study from r²SCAN's energies, in the same gap, has (+1/0) at 4.36 eV; (0/−1) at 4.40 eV. That study's energy at a charge of 0 isn't plain r²SCAN's, whose self-interaction tends to spread a carrier. The trapped electron's energy is taken from its orbital, as calculated in the same structure without that carrier. Not all of that study's levels are settled.", "At a charge of +1, it has 1 O at 1.01 Å, and one Li atom has moved 0.8 Å away from it. At a charge of −1, it has 1 Ge at 1.55 Å.", "With self-interaction taken out, the study in r²SCAN traps an electron 1.31 eV from the conduction-band bottom, at a charge of 0. Methods can differ by half an eV or more on such a carrier, even on one structure.", "These further numbers aren't settled. A state at a charge of 0 isn't counted, since a carrier is bound less than in r²SCAN with its self-interaction taken out. If it is counted, then by HSE06's own states, at +1, 0 and −1, the metastable (+1/0) lies 0.55 eV below the conduction-band bottom.", "HSE06 often makes so wide a gap too narrow, by a few tenths of an eV or, in the widest, by over 2 eV, so levels may lie further from one edge or both than is given, and one just inside the true gap may be missed.", "The remaining notes are on the crystal's structure and ground state.", "The crystal lies 5 meV per atom above another structure of this formula, one built by analogy with a form of Li₂SnO₃, in space group C2/c."], "on_the_method": {"known_error": "This sort of defect wasn't checked systematically, but donors' levels deeper than 0.1 eV were 0.3 eV from measured ones on average, and anion vacancies' 0.5 eV."}}, "run_times": {"this_property": ["Our DFT code, r²SCAN single point (12 atoms, 96 k-points): 5 s on 4 vCPUs (Intel Xeon 6975P-C).", "Our DFT code, HSE06 single point with band energies (12 atoms, 48 k-points, bands at 3 k-points): 31 s on 16 vCPUs (AMD EPYC).", "Our DFT code, r²SCAN single point with band energies (12 atoms, 162 k-points, bands at 4 k-points): 13 s on 4 vCPUs (AMD EPYC).", "Our DFT code, r²SCAN DFPT Γ-point phonons, permittivity and Born charges with their ground state (12 atoms, 96 k-points, further k-points of its own for the field's response): 35 s on 4 vCPUs (AMD EPYC 9R45).", "pydefect, finite-size charge corrections, 22 runs: 2 to 4 s each on 4 vCPUs (AMD EPYC), summing to 59 s.", "Its runs, timed or not, include those on the perfect crystal, and the semilocal search for the defect's structures."]}}